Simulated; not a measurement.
{"formula": "Sc2VC2", "space_group": "C2/c", "property": "optical response and colour of a metal", "method": {"name": "r²SCAN", "program": "dft", "known_error": "In our tests on 21 metals, its reflectance near 633 nm missed the measured one by 4 percentage points in the median, but by 19 to 28 in copper, TiN and AuAl₂, and in an earlier test by 38 in VN."}, "notes": ["The spectrum is that of independent particles, without local fields or spin–orbit coupling. The free electrons' damping isn't calculated, but taken as 0.1 eV. The transitions between bands are smeared by 0.1 eV, and their lifetimes, which would smooth peaks and dips, are left out.", "A reflectance is a flat surface's at normal incidence, and the colour is that of its mirror reflection in daylight. They and ε are means over polarisations. The film is free-standing and has that mean ε, and the sunlight is AM1.5G. The sphere is far smaller than the wavelength, and a value for a range is a mean over photon energy. The dip is the lowest clear local minimum from 390 to 750 nm, and its place is only rough.", "The lowest plasmon is taken as the first energy at which ε₁ rises through zero with an ε₂ under 2, or under 5 if that zero is sharp. The strongest peak of energy loss can lie far higher. Over 8 eV ε₁ often grazes zero, so the plasmon can be many eV wide, and another zero could have counted. Its energy hasn't been tested against measurement."], "values": {"unscreened_plasma_energy_of_free_electrons_eV": 2.56, "least_unscreened_plasma_energy_over_polarisations_eV": 2.21, "polarisation_of_plasmon_and_onset": "in the direction in which the crystal conducts best", "lowest_plasmon_eV": 13.79, "interband_onset_eV": null, "reflectance_percent": {"450 nm": 41, "550 nm": 36, "633 nm": 33, "650 nm": 33}, "permittivity_at_633_nm": {"ε1": 5.9, "ε2": 8.5}, "dip_in_reflectance": {"wavelength_nm": 630, "reflectance_percent": 33}, "interband_ε2": {"0.5 eV": 40, "0.75 eV": 34, "1 eV": 23, "1.25 eV": 16, "1.5 eV": 11, "2 eV": 8.5, "3 eV": 12, "5 eV": 10}, "colour_CIELAB": {"L*": 66, "a*": -1, "b*": -6, "C*": 6}, "sunlight_absorbed_by_an_opaque_piece_percent": 55, "daylight_through_a_10_nm_film_percent": 40, "width_of_hyperbolic_range_eV": 0.0, "absorption_of_a_small_sphere_in_water_um2_per_um3": {"400 to 700 nm": 13, "700 to 1350 nm": 9.4}, "mean_interband_ε2_from_800_to_2500_nm": 24}, "structure": {"cell": {"a": 5.406, "b": 9.756, "c": 5.384, "beta": 107.02}, "sites": [["Sc", "4e", 0, 0.0808, 0.25], ["Sc", "4e", 0, 0.7588, 0.25], ["V", "4e", 0, 0.4536, 0.25], ["C", "8f", 0.223, 0.4207, 0.0002]], "relaxed_in": "r²SCAN", "starting_structure": "a guess, made by putting other elements into another crystal's structure, and relaxing or resizing it with learned potentials"}, "ground_state": {"method": "r²SCAN", "program": "dft", "energy_above_hull_meV_per_atom": 0, "magnetic_order": "none"}, "notes_on_the_results": {"notes": ["The free electrons' plasma energy is 2.56 eV (3.1 at 38° from a, 2.3 at 21° from c and 2.2 along b). The plasmon is given for light polarised in the direction in which the crystal conducts best. That polarisation's ε₁ first rises through zero at 1.71 eV, but with an ε₂ of 7.9 that is too damped to count as a plasmon. The lowest zero that is sharp, or has little loss, is the plasmon at 13.79 eV.", "Up to 8 eV, the mean ε₂ of the transitions between bands has a local peak of 13 at 2.8 eV. For light polarised in the direction in which the crystal conducts best, the ε₂ of the transitions between bands is already over 1 at 0.3 eV, the lowest energy that is looked at, so no onset is given. A clear window, in which it stays under 1 just above the plasmon, is looked for only where the plasmon lies under 5 eV.", "At 633 nm, depending on the polarisation, the reflectance runs from 30 to 37%, a contrast of 6 points by the unrounded values.", "Between 0.5 and 5 eV, a small sphere of it in water absorbs with its most prominent peak at 1.61 eV, where its cross-section for each volume is 14 μm² per μm³ and ε is −2.3 + 9.8i for the polarisation that absorbs most. By 5 eV that cross-section has risen further, to 47. The sphere's plasmon needs ε₁ near −3.5 and a small ε₂.", "From 4.41 eV to 5.58 eV, ε₁ is negative for one polarisation and positive for another, and that is the widest of several such stretches. But to count as hyperbolic it has to be larger in size than ε₂ in both, and no such range is 0.05 eV wide. Within that stretch it comes nearest at 4.99 eV, where ε is −1.1 + 8.9i at 5° from c and 1.2 + 9.3i along b."]}, "run_times": {"this_property": ["r²SCAN single point with independent-particle optics (10 atoms, 8×8×8 k-mesh, 118 bands, k·p interpolation between the k-points): 39 s on 16 vCPUs (AMD EPYC)."]}}